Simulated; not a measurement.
{"formula": "LaPd5InP2", "space_group": "P4/mmm", "property": "band gap", "method": {"name": "HSE06, without phonons or spin–orbit coupling, but for the values that name the coupling", "program": "dft", "known_error": "In our tests HSE06 closed several narrow gaps, of up to 0.3 eV, and an optical one of 0.75 eV. A zero can also be false where the real crystal has a lower symmetry."}, "structure": {"cell": {"a": 4.185, "c": 8.65}, "sites": [["La", "1a", 0, 0, 0], ["Pd", "1d", 0.5, 0.5, 0.5], ["Pd", "4i", 0, 0.5, 0.2764], ["In", "1b", 0, 0, 0.5], ["P", "2h", 0.5, 0.5, 0.1347]], "relaxed_in": "r²SCAN", "starting_structure": "a guess, made by putting other elements into another crystal's structure, and relaxing or resizing it with learned potentials"}, "values": {"band_gap_eV": 0.0, "band_gap_with_spin_orbit_eV": 0.0}, "ground_state": {"method": "r²SCAN", "program": "dft", "energy_above_hull_meV_per_atom": 20, "band_gap_eV": 0.0, "magnetic_order": "none"}, "notes_on_the_results": {"notes": ["When HSE06 is made self-consistent with spin–orbit coupling, there is still no gap."]}, "run_times": {"this_property": ["HSE06 single point with band energies (9 atoms, 128 k-points, bands at 6 k-points): 28 s on 16 vCPUs (AMD EPYC).", "r²SCAN+SOC single point with band energies (9 atoms, 192 k-points, with a search for the band edges over many further k-points): 16 s on 16 vCPUs (AMD EPYC).", "HSE06+SOC single point with band energies (9 atoms, 128 k-points, bands at 2 k-points): 93 s on 32 vCPUs (AMD EPYC).", "Together these used 61 vCPU-minutes."]}}